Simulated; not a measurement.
{"formula": "B6O", "space_group": "R-3m", "property": "point defect", "of": {"defect": "S on O's site"}, "method": {"name": "HSE06 supercell at one k-point, with the atoms held where r²SCAN left them after a search in PBEsol, and corrected for its size", "program": "VASP 6.6.1, with our DFT code for the band gap and the permittivities, and pydefect 0.10.1 for the correction", "known_error": "This sort of defect wasn't checked systematically, but donors' levels deeper than 0.1 eV were 0.3 eV from measured ones on average, and anion vacancies' 0.5 eV."}, "notes": ["Charges from +2 to −2 were calculated, in a supercell of 112 atoms whose images lie 10.3 Å apart. There, at one mean-value k-point, away from Γ, VASP relaxed 14 defect structures with PBEsol, and then, with r²SCAN, the best at each charge that the defect held. A relaxation stops, often at its first step in the second functional, once it is predicted to gain under 4 meV more in the first or 8 meV in the second, and that gain is counted. One that runs out of steps may have up to 50 meV left. The size correction (after Kumagai and Oba) uses a static permittivity of 6.2 to 6.3 by axis.", "VASP then ran HSE06 on one of the defect's structures and on the perfect cell, with the atoms held. Those are the states that were stable in r²SCAN or might become so, and the hybrid hasn't tested any other charge. The valence-band top is the perfect cell's highest level, moved by r²SCAN's step from its k-point to the true top, and the gap of 2.8 eV is HSE06's by our DFT code.", "An electron that might trap itself beside it wasn't sought. Only the nearest neighbours are listed, so longer bonds may be left out.", "The remaining notes are on the crystal's structure and ground state.", "The gap in r²SCAN is typically 20 to 30% too narrow, by our tests."], "caution": "Some of these results are doubtful; see the notes after them.", "structure": {"cell": {"a": 5.372, "c": 12.28}, "sites": [["B", "18h", 0.1105, 0.8895, 0.3875], ["B", "18h", 0.1581, 0.8419, 0.1404], ["O", "6c", 0, 0, 0.1218]], "relaxed_in": "r²SCAN", "starting_structure": "a measured one from the Crystallography Open Database"}, "values": {"host_band_gap_eV": 2.81, "stable_charges": [0], "transition_levels": []}, "ground_state": {"method": "r²SCAN", "program": "our DFT code", "energy_above_hull_meV_per_atom": 0, "magnetic_order": "none"}, "notes_on_the_results": {"notes": ["The defect is neutral at every Fermi level, with no level found in the gap. No positive state was found to be stable in the gap. No negative state was found to be stable in the gap.", "Counting from the valence-band top, the study from r²SCAN's energies, in the same gap, has no level in the gap.", "At a charge of 0, it has 3 B at 1.76 Å, where O had 3 B at 1.49 Å, and lies 0.4 Å off the site.", "HSE06 often makes so wide a gap too narrow, by a few tenths of an eV or, in the widest, by over 2 eV, so levels may lie further from one edge or both than is given, and one just inside the true gap may be missed."]}, "run_times": {"this_property": ["Our DFT code, r²SCAN single point (14 atoms, 108 k-points): 3 s on 4 vCPUs (AMD EPYC 9R45).", "Our DFT code, HSE06 single point with band energies (14 atoms, 108 k-points, bands at 2 k-points): 18 s on 16 vCPUs (AMD EPYC).", "Our DFT code, r²SCAN single point with band energies (14 atoms, 6×6×6 k-mesh, bands at 4 k-points): 3 s on 4 vCPUs (AMD EPYC 9R45).", "Our DFT code, r²SCAN DFPT Γ-point phonons, permittivity and Born charges with their ground state (14 atoms, 175 k-points, further k-points of its own for the field's response): 12 s on 16 vCPUs (AMD EPYC).", "pydefect, finite-size charge corrections, 11 runs: 1 to 3 s each on 4 vCPUs (AMD EPYC), summing to 21 s.", "Its runs, timed or not, include those on the perfect crystal, and the semilocal search for the defect's structures."]}}